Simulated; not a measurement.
{"fragment": "CHCHCHCC", "formula": "C5H3", "face": "η₂-CuAl(001)", "about": "Part of a network of reactions for the thermal atomic layer deposition of CuAl on itself. The slab was cut from the crystal at rev-vdW-DF2's lattice (a = 12.064, b = 4.085, c = 6.914 Å), and is 11.3 Å thick, with its lowest 70% of atoms held and Al and Cu outermost. That cell is monoclinic, with β = 124.9°. In rev-vdW-DF2 it had the lowest surface energy of 43 endings of 6 low-index faces that aren't polar, each in its smallest cell, at chemical potentials midway between those of the film's equilibria with its two neighbouring solids. In rev-vdW-DF2's tests of this slab with Cl, CO and an adatom, a finer k-mesh than the energies' moved an energy of adsorption by up to 0.02 eV (1.6%), a wider cell (where the site was the same) by 0.01 eV (1.1%), and more held layers by 0.05 eV (3.6%), where the percentages are of those energies' mean size. The film is taken to be this form of the crystal, though it may grow in another, or be amorphous.", "method": "Plane-wave PAW DFT. rev-vdW-DF2 made the structures and vibrations, from starts that learned potentials proposed, and r²SCAN+rVV10, optB88-vdW and RPBE are single points on those structures. optB88-vdW is close kin to rev-vdW-DF2, so their agreement shows little, and RPBE has no dispersion, so it binds large fragments too weakly. A star marks what is adsorbed. Each fragment is alone in its cell on a clean face, where a film that grows is crowded and rough. Energies are electronic, with no zero-point energy unless they say so. The slab is Al60Cu55, with its lowest 80 atoms held, in a cell of 1.23 nm² by 27.5 Å, with a dipole correction. Its k-mesh is 2×2 shifted for structures and 3×3 shifted for energies, which are extrapolated from a Gaussian smearing of 0.2 eV. Each energy had a search for lower electronic states. rev-vdW-DF2's also tested for a magnet, and the other methods have spin only where it found one. Free molecules and solids were relaxed in rev-vdW-DF2 too, in cells and meshes of their own, and each method has one cutoff for them and the slab. Atoms count as bonded within 1.22 times the sum of their covalent radii plus 0.1 Å, and hollows of different stacking aren't told apart. Wavenumbers are with the slab held still, so by the reduced mass the stretch of a bond to one of its atoms is too low, by up to about half where that atom is much the lighter.", "search": "The learned potential PET-MAD relaxed 112 starts, which were made by docking it at random sites. It then tried 96 changes to the lowest. Another learned potential relaxed 144 more starts. DFT relaxed 5 of the proposed structures.", "known_errors": ["Against 9 binding energies of H, O and small molecules on Ru, Rh and Ir, derived from measurements, the mean absolute error was 0.33 eV (29% of the mean size) in rev-vdW-DF2, 0.49 (43%) in r²SCAN+rVV10, 0.33 (29%) in optB88-vdW and 0.29 (25%) in RPBE. In rev-vdW-DF2, all of them were too strong. RPBE's error is mostly that of NH₃ and two alkanes, which it binds too weakly or not at all. In rev-vdW-DF2, 7 differences between them of over 0.2 eV (0.61 on average) were 25% off, and 100% had the right sign. So rev-vdW-DF2 missed our pass mark (0.2 eV and 25%, with differences under 50% off and 85% right in sign). Trends between faces are barely tested. No measured case had a halogen, a precursor or a large ligand, or was on Mo or a compound.", "A random 75 early fragments were searched again, about three times as hard and from another seed. In rev-vdW-DF2 that found a state over 0.1 eV lower (3% of a mean formation energy) in 6 of them, by at most 0.8 eV. The larger ones among them had had about 50 to 65 starts on PET-MAD, where later ones have 112."], "first_starts_that_became_something_else_on_PET-MAD": {"cyclo[CCCHCHCH]*": 3}, "formation_energy_eV": {"reaction": "5 CH4(g) → CHCHCHCC* + 8.5 H2(g)", "rev-vdW-DF2": 6.92, "r²SCAN+rVV10": 7.87, "optB88-vdW": 6.66, "RPBE": 8.49, "range": "1.83 eV, 24% of their mean size (1.21 eV without RPBE)", "signs": "agree"}, "in_rev-vdW-DF2": {"bonded": "C to 1 Al and 2 Cu; C to 2 Al (×2); C to 1 Al", "bonds_to_the_slab_Å": {"C1–Al(s)": [1.93], "C1–Cu(s)": [1.94, 2.15], "C2–Al(s)": [2.03, 2.52], "C3–Al(s)": [2.17], "C7–Al(s)": [2.06, 2.12]}, "own_bonds_Å": {"C1–C2": 1.38, "C2–C3": 1.48, "C3–H4": 1.1, "C3–C5": 1.44, "C5–H6": 1.1, "C5–C7": 1.41, "C7–H8": 1.1}, "bader_charge_e": -3.19, "bader_charges_e": {"C1": -1.05, "C2": -0.66, "C3": -0.44, "H4": 0.03, "C5": -0.02, "H6": 0.03, "C7": -1.08, "H8": 0.01}, "work_function_eV": {"clean": 4.09, "with_it": 4.05}, "d_band_centre_of_the_bonded_atoms_when_clean_eV": -3.68, "largest_move_of_a_slab_atom_Å": 1.3, "wavenumbers_cm-1": "185 218 265 284 338 362 415 472 493 599 706 734 784 918 950 1015 1100 1212 1302 1358 1392 2965 2970 3015", "poses_and_their_eV_above_it_on_the_structures_mesh": [["C to 1 Al and 2 Cu; C to 2 Al (×2); C to 1 Al", 0.0], ["C to 2 Al and 2 Cu; C to 2 Al; C to 1 Al; C to 1 Al and 1 Cu", 0.01], ["C to 2 Al (×2); C to 1 Al", 0.02], ["C to 2 Al and 2 Cu; C to 1 Al and 1 Cu; C to 1 Al; C to 2 Al", 0.13]], "structure_Å": "C1 0.00 0.00 0.77; C2 0.58 -1.19 1.15; C3 -0.05 -2.23 2.00; H4 -0.88 -1.93 2.65; C5 0.85 -3.22 2.52; H6 0.54 -3.74 3.43; C7 2.13 -3.46 1.96; H8 2.80 -4.01 2.63; Cu(s) 0.04 -0.70 -1.26; Al(s) -1.52 1.04 0.21; Cu(s) 1.11 1.35 -0.08; Al(s) 2.46 -1.83 0.74; Al(s) -1.11 -2.79 0.19; Al(s) 2.26 -4.65 0.23"}, "notes_on_the_results": {"doubts": ["It moves an atom of the slab by 1.3 Å, so it doesn't simply lie on the face as that was cut."]}, "run_times": ["a search for a fragment's poses with the learned potential PET-MAD (123 atoms): 929 s on 16 vCPUs (AMD EPYC).", "relaxations with a learned potential, and not DFT (123 atoms): 33 s on one shared H100.", "rev-vdW-DF2 relaxation of a slab, 6 runs (115 to 123 atoms): 86 to 558 s each on 16 vCPUs (AMD EPYC, Intel Xeon).", "rev-vdW-DF2 single point on a slab, with a search for lower electronic states, 4 runs (115 to 123 atoms): 61 to 877 s each on 16 vCPUs (AMD EPYC, Intel Xeon).", "r²SCAN+rVV10 single point on a slab, with a search for lower electronic states, 2 runs (115 to 123 atoms): 171 to 453 s each on 16 vCPUs (AMD EPYC, Intel Xeon).", "optB88-vdW single point on a slab, with a search for lower electronic states, 2 runs (115 to 123 atoms): 155 to 266 s each on 16 vCPUs (Intel Xeon).", "RPBE single point on a slab, with a search for lower electronic states, 2 runs (115 to 123 atoms): 43 to 50 s each on 16 vCPUs (AMD EPYC).", "rev-vdW-DF2 force constants of an adsorbate by finite differences in the DFT code, 2 runs (123 atoms): 1,106 to 1,559 s each on 16 vCPUs (Intel Xeon)."]}